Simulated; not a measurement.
{"formula": "Sm3IrO7", "space_group": "Pm", "property": "Bader charges", "method": {"name": "r²SCAN, with Bader's analysis of the density", "program": "our DFT code", "known_error": "In our tests on ten compounds of lanthanides with 4f in the core, our DFT code's charge on the lanthanide was 0.03 to 0.08 e higher than VASP's, and no other element's differed by more."}, "notes": ["Sites are numbered by element in the order of the structure's list, and are given only where an element's atoms differ by 0.05 e or more.", "A Bader charge is not an oxidation state: in a salt it's usually smaller, and in an alloy it also counts how the atoms share the space.", "Our own script averages the atoms' charges, and gives any maximum of the density on a bond between two like atoms of a non-metal or metalloid to those atoms.", "The values leave out spin–orbit coupling.", "The remaining notes are on the crystal's structure and ground state.", "The crystal's structure is within 0.1 Å of space group Amm2.", "Sm is calculated as trivalent, with its 4f electrons held in the core, so their moment and levels are left out. Its PAW file is pslibrary's, regenerated with an added f projector that was set by agreement with VASP.", "Sm's empty 4f level may really lie below the conduction band, and narrow the gap.", "The ground state's values with spin–orbit coupling are our DFT code's without it, plus the changes that VASP finds in r²SCAN, since our DFT code can't add it with our PAW files that hold 4f electrons in the core.", "The magnetic orders were compared without spin–orbit coupling, which is strong on Ir, and can change which is lowest.", "r²SCAN can choose the wrong magnetic order, or give one to a crystal that really has none."], "caution": "The crystal's structure or ground state is in some doubt; see the notes after the results.", "structure": {"cell": {"a": 6.514, "b": 7.409, "c": 6.598, "beta": 110.17}, "sites": [["Sm", "1a", 0, 0, 0], ["Sm", "1a", 0.4374, 0, 0.5607], ["Sm", "1b", 0.0452, 0.5, 0.1458], ["Sm", "1b", 0.5935, 0.5, 0.6074], ["Sm", "2c", 0.5547, 0.2471, 0.1165], ["Ir", "2c", 0.0136, 0.2517, 0.5728], ["O", "1a", 0.1055, 0, 0.6699], ["O", "1a", 0.3648, 0, 0.1954], ["O", "1a", 0.6261, 0, 0.9198], ["O", "1b", 0.4145, 0.5, 0.239], ["O", "1b", 0.6681, 0.5, 0.9675], ["O", "1b", 0.9176, 0.5, 0.4743], ["O", "2c", 0.0591, 0.291, 0.8787], ["O", "2c", 0.3123, 0.2933, 0.6073], ["O", "2c", 0.7005, 0.2108, 0.5148], ["O", "2c", 0.9462, 0.2124, 0.2545]], "relaxed_in": "r²SCAN", "starting_structure": "a calculated one from the Materials Project"}, "values": {"mean_charges_e": {"Sm": 2.21, "Ir": 2.05, "O": -1.24}, "charges_of_unlike_sites_e": {"O1": -1.08, "O2": -1.42, "O3": -1.42, "O4": -1.42, "O5": -1.42, "O6": -1.07, "O7": -1.18, "O8": -1.13, "O9": -1.21, "O10": -1.23}, "mean_basin_volumes_Å3": {"Sm": 15.2, "Ir": 11.4, "O": 13.2}}, "ground_state": {"method": "r²SCAN", "program": "our DFT code", "energy_above_hull_meV_per_atom": 2, "magnetic_order_without_4f_moments": "antiferromagnetic"}, "notes_on_the_results": {"notes": ["The remaining notes are on the crystal's structure and ground state.", "The crystal's relaxation began in space group Cmcm with 22 atoms in the primitive cell, and didn't keep that symmetry.", "The pattern of the opposed spins is in doubt, since the order that was lowest in rougher runs seems to lack a change of structure by which the ground state gained.", "The ground state's band edges weren't searched for again with spin–orbit coupling, so its gap with that may be too wide.", "Without a U, the gap in r²SCAN of a compound with moments on an open d shell can be several times too narrow.", "By the formula's charges, its Ir has four 5d electrons, and in an octahedron spin–orbit coupling usually leaves such an ion with no moment (J = 0). So the real crystal may well have no moments on Ir, and no order of them. In our tests K₂OsBr₆ and Ba₂YIrO₆ kept their moments even with the coupling, though both are really non-magnetic (Warzanowski et al., doi:10.1103/PhysRevB.108.125120, 2023; and Hammerath et al., arXiv:1707.06027, 2017)."]}, "run_times": {"this_property": ["Our DFT code, r²SCAN single point with Bader charges (44 atoms, 192 k-points, spin-polarised): 12 min on 16 vCPUs (AMD EPYC)."]}}